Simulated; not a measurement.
{"property": "core-level binding energies and their shifts (XPS)", "surface": "β-Si₃N₄(0001) with 6.0 NH₂ and 6.0 NH per nm²", "species": "What this step leaves on the surface.", "step": "First ligand exchange, on β-Si₃N₄(0001) with 6.0 NH₂ and 6.0 NH per nm²: BCl₃ binds at N–H and loses Cl as HCl", "equation": "N–H* + BCl₃ → N–BCl₂* + HCl", "notation": "A star marks what is bound to the surface.", "molecules": ["BCl₃, boron trichloride", "HCl, hydrogen chloride"], "structure_from": "r²SCAN+rVV10 in our DFT code relaxed it, after a search with a learned potential. In that functional the step's energy is -0.76 eV, where a negative one is downhill. That doesn't show that the step occurs, and the product may have lower forms.", "series": ["Core levels after a step on several surfaces: BCl₃ binds at X–H and loses Cl as HCl, changing the surface", "Core levels after a step on β-Si₃N₄(0001) with 6.0 NH₂ and 6.0 NH per nm²: MCl₃ binds at N–H and loses Cl as HCl, changing the central atom M", "Core levels after a step on β-Si₃N₄(0001) with 6.0 NH₂ and 6.0 NH per nm²: BL₃ binds at N–H and loses L as HL, changing the ligand L", "Core levels after a step on β-Si₃N₄(0001) with 6.0 NH₂ and 6.0 NH per nm²: BCl₃ loses one Cl after another, the first as it arrives from the gas, changing the number of ligands already lost"], "slab": "The slab was cut from the bulk crystal, with five atomic planes. Its lowest layers are held at the bulk's places, and their cut bonds are capped with H. Its top was annealed with the learned potential PET-MAD-S 1.6, and r²SCAN+rVV10 then chose among several forms. Here its cell has 45 Si, 69 N, 44 H, B and 2 Cl in all, on 1.50 nm², which makes 0.67 of the added species per nm². The crystal's own narrow channels run straight through the slab, to its held back.", "definition": "A binding energy is the energy that takes one electron out of that atom's core shell, with the other electrons relaxed and the nuclei held, as in the main line of an X-ray photoelectron spectrum (XPS). It counts from the clean face's vacuum level, with the substrate's own lines held where they are on the clean face, as spectra are aligned in practice. A measured spectrum counts from the sample's Fermi level, and so lies several eV lower, so it's the distances between the lines here, the substrate's included, that compare with one. A shift is this line less the other, so that a positive one is a higher binding energy. Its initial-state part is the change in the depth of the shell's Kohn–Sham level without a hole, and its final-state part is the rest, which is negative where the hole is better screened. Satellites, multiplets and vibrations are left out.", "method": "Plane-wave PAW DFT in VASP 6.6.1, in r²SCAN, HSE06 and PBEsol, all on that one structure, with a cutoff of 450 eV, real-space projectors, Gaussian smearing of 0.05 eV, the Γ point, and the Coulomb kernel cut off across the vacuum. The PAW files are Si_GW, N_GW, H, B and Cl_GW. Each energy is the difference of two self-consistent total energies, with and without the hole (ΔSCF). The hole is spherical and has no spin, and the rest of the core is frozen. The runs have no spin. The electron leaves the slab. Our own classical correction turns the thin slab, with a hole in every cell, into a thick solid with one hole. It treats the hole as a charge in a layered dielectric (after Komsa and Pasquarello, Phys. Rev. Lett. 110, 095505, 2013), whose permittivity is the slab's own answer to a field in r²SCAN. With a hole the bands' fillings are held, with few or no empty bands, so VASP's warnings of too few bands and of their order are expected. The energy is minimised until a step gains under 3 meV, or for at most 16 steps (twice, if those still gain over 30), in PBEsol from the ground state's orbitals, and then in each other functional from the last one's. That aims at the state which grows out of the ground state, though where the hole pulls an empty level down, electrons can drift into it. Charges are Bader's, from critic2, and count the hole's own. They're only a rough guide to a shift, since a hole makes its atom's basin swell, and the border between two atoms of one element moves easily. So a species' gain of Bader electrons overstates what the hole draws from the slab, most of all where its atom is bonded to the surface. A bond here is a distance within about 0.4 Å of the sum of two covalent radii.", "scale": "The calculation gives only differences, so each functional is made to match one measured line of each element, which no shift depends on: B 1s at 199.98 eV in BCl3 gas (as given by Beach, 1985); Cl 2p3/2 at 207.39 eV in HCl gas (as given by Beach, 1985); N 1s at 405.52 eV in NH3 gas (as given by Jana and Herbert, 2023); Si 2p3/2 at 107.1 eV in SiH4 gas (our estimate from the 107.3 eV that Ozaki et al., 2016 give for Si 2p, which we take for the doublet's centre).", "known_errors": "Our lab check was on OH, water and small molecules on oxides, half of them on TiO₂. r²SCAN missed 14 measured shifts between two lines of one element in one sample by 0.30 eV on average, or 11% of their mean size (HSE06 by 0.31 eV and PBEsol by 0.29 eV), and by 1.1 at most, and had the right sign in 14 of the 14 of 0.2 eV or more. It missed 4 distances between lines of unlike elements by 0.34 eV on average, or 0.16% (HSE06 by 0.26 eV and PBEsol by 0.53 eV), and by 0.5 at most. That met our own marks. It had no case like this one, with such a species on this sort of substrate, so these values' errors may be larger. On the molecules by which we chose the PAW files, r²SCAN's shifts differed on average from those of all-electron PySCF, whose whole core relaxes, by 0.10 eV for B (3%; 5 molecules; 0.12 eV in the final-state part alone), 0.09 eV for Cl (3%; 7 molecules; 0.03 eV in the final-state part alone), 0.04 eV for N (1%; 8 molecules; 0.02 eV in the final-state part alone) and 0.18 eV for Si (7%; 6 molecules; 0.11 eV in the final-state part alone). In tests on a few insulators and semiconductors, a line moved by 0.03 eV on average and 0.16 at most with the holes twice as far apart, at the same coverage (21 holes, in PBEsol); by 0.03 eV on average and 0.10 at most with a thicker slab (9 holes, in PBEsol); by 0.01 eV on average and 0.08 at most with a finer k-mesh (15 holes, in PBEsol); by 0.03 eV on average and 0.13 at most with a cutoff of 600 eV and exact projectors (9 holes, in r²SCAN). Between our thin slabs of one compound, the distance of the substrate's own lines from each other varies by up to about 0.4 eV (0.7 in SrTiO₃). No shift of a surface species from a free molecule was checked against measurements, and such a one also has the error of the face's vacuum level. The lines are for this coverage, and include the field of the species in the other cells. In three PBEsol tests outside metals, a quarter of the coverage moved a line by 0.14 to 0.37 eV, or 14 to 27% of the species' change to the vacuum level. A line also depends on its structure: bonds 0.02 Å shorter moved one molecule's Hf 4f by 0.22 eV.", "substrate": {"about": "Its own lines are of a hole on one atom near the clean slab's middle, which is only 4 Å under its outermost atoms, moved by their initial-state shifts to the mean of that element's atoms there.", "binding_energy_eV": {"Si 2p3/2": {"r²SCAN": 104.67, "HSE06": 104.68, "PBEsol": 104.55}, "N 1s": {"r²SCAN": 400.42, "HSE06": 400.44, "PBEsol": 400.55}}, "standard_deviation_of_those_atoms'_levels_in_r²SCAN_eV": {"Si": 0.05, "N": 0.1}, "electronic_permittivity_in_the_slab's_middle_in_r²SCAN": 4.1, "change_of_the_vacuum_level_from_the_clean_face's_in_r²SCAN_eV": 0.67}, "lines": [{"line": "B 1s", "atom": "B1", "which_is": "B in BCl2, bonded to 2 Cl, and to N of the surface", "atoms_like_it_with_itself": 1, "bond_lengths_ang": {"Cl": [1.78, 1.78], "surface N": [1.38]}, "height_over_the_clean_face's_outermost_heavy_atom_ang": 1.3, "doubt": "Its energy was slow to settle, probably as electrons drifted into a level that the hole pulls down. So every functional's value may include some or all of that transfer, and a measured line may be split, or lie higher. ", "binding_energy_eV": {"r²SCAN": 196.22, "HSE06": 196.2, "PBEsol": 196.2}, "shifts": [{"from": "free BCl3's B bonded to 3 Cl", "eV": {"r²SCAN": -3.76, "HSE06": -3.78, "PBEsol": -3.78}, "initial-state_part_in_r²SCAN_eV": -2.46, "final-state_part_in_r²SCAN_eV": -1.3}], "in_r²SCAN": {"bader_charge_without_and_with_the_hole_e": [2.11, 0.97], "species'_gain_of_bader_electrons_with_the_hole": 0.82, "correction_for_the_hole's_images_already_included_eV": 2.25}}, {"line": "Cl 2p3/2", "atom": "Cl2", "which_is": "Cl in BCl2, bonded to B", "atoms_like_it_with_itself": 2, "bond_lengths_ang": {"B": [1.78]}, "height_over_the_clean_face's_outermost_heavy_atom_ang": 2.4, "binding_energy_eV": {"r²SCAN": 204.18, "HSE06": 204.18, "PBEsol": 204.14}, "shifts": [{"from": "free BCl3's Cl bonded to B", "eV": {"r²SCAN": -2.69, "HSE06": -2.71, "PBEsol": -2.73}, "initial-state_part_in_r²SCAN_eV": -1.61, "final-state_part_in_r²SCAN_eV": -1.08}], "in_r²SCAN": {"bader_charge_without_and_with_the_hole_e": [-0.73, 0.04], "species'_gain_of_bader_electrons_with_the_hole": 0.19, "range_of_the_like_atoms'_initial-state_shifts_from_this_one_eV": [0.0, 0.18], "correction_for_the_hole's_images_already_included_eV": 2.39}}, {"line": "N 1s", "atom": "N3", "which_is": "surface N bonded to H and Si, and to B of the species", "atoms_like_it_with_itself": 1, "bond_lengths_ang": {"H": [1.03], "Si": [1.75], "species B": [1.38]}, "hydrogen_bonds": ["donated to N, 1.83 Å from the H"], "height_over_the_clean_face's_outermost_heavy_atom_ang": 0.0, "binding_energy_eV": {"r²SCAN": 401.97, "HSE06": 402.0, "PBEsol": 402.02}, "shifts": [{"from": "the substrate's own line", "eV": {"r²SCAN": 1.55, "HSE06": 1.56, "PBEsol": 1.47}, "initial-state_part_in_r²SCAN_eV": 1.07, "final-state_part_in_r²SCAN_eV": 0.48}], "in_r²SCAN": {"bader_charge_without_and_with_the_hole_e": [-2.0, -1.6], "correction_for_the_hole's_images_already_included_eV": 2.16}}], "agreement_of_the_functionals": {"shifts_whose_sign_they_agree_on": 3, "shifts_whose_sign_they_disagree_on": 0, "their_mean_span": "0.05 eV, or 2% of the shifts' mean size"}, "clean_face's_top_atoms'_binding_energies_in_r²SCAN_eV": ["N bonded to 2 H and Si, 0.0 Å deep: 402.16", "N bonded to H and 2 Si, 1.5 Å deep: 400.95", "N bonded to 3 Si, 1.2 Å deep: 400.59", "N bonded to 3 Si, 2.9 Å deep: 400.64"], "structure": {"about": "In Å, with z along the outward normal. The atoms with lines are numbered, and the rest of the species and the slab's nearest atoms follow.", "cell_ang": [[13.158, 0.0, 0.0], [-6.579, 11.395, 0.0], [0.0, 0.0, 21.0]], "atoms": ["B1 0.00 0.00 0.00", "Cl2 0.21 -1.42 1.06", "N3 -0.20 -0.16 -1.35", "Cl 0.07 1.58 0.83", "H -0.26 -1.15 -1.64", "Si -0.60 0.82 -2.75", "H 2.16 0.40 -2.08", "H 1.76 3.19 -0.47", "H -1.50 3.34 -0.48", "N 0.08 -2.51 -2.81", "N -2.29 1.01 -2.82", "N 0.07 2.38 -2.58", "N -0.18 -0.06 -4.19", "H 0.89 -2.65 -2.19", "H -2.63 1.69 -2.14", "H -3.38 -0.09 -1.19", "N 2.44 1.03 -2.82", "Si 0.55 -1.63 -4.20", "H -1.46 -4.06 -0.47", "N 2.21 3.50 -1.32"]}, "run_times": ["the ground state of a slab in VASP, in PBEsol and then r²SCAN and then HSE06, with its answer to a field (161 atoms): 1,610 s on 16 vCPUs (AMD EPYC).", "a core hole of a slab in VASP, in PBEsol and then r²SCAN and then HSE06, 3 runs (161 atoms): 833 to 1,117 s each on 16 vCPUs (AMD EPYC, Intel Xeon)."]}